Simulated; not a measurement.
{"formula": "BaRhCuSb2", "space_group": "P4/nmm", "property": "electric field gradients and quadrupole couplings", "method": {"name": "r²SCAN", "program": "dft", "known_error": "In our tests on 74 crystals, 83 quadrupole couplings of various elements lay typically 10% from the measured ones, and within 25% four times in five, though small ones can be far off."}, "notes": ["The gradients are for atoms at rest. Vzz is the tensor's principal value of largest size. A coupling is the size of eQVzz/h, for the isotope's tabulated quadrupole moment Q (Stone, IAEA, INDC(NDS)-0833, 2021). A site's number counts its element's sites in the structure's order.", "Spin–orbit coupling is left out, which can move the gradients at and beside Sb. In our tests it moved some heavy elements' by next to nothing, and Bi's in Bi₂Se₃ by over half."], "caution": "Some of these results are doubtful; see the notes after them.", "structure": {"origin_choice": 2, "cell": {"a": 4.7, "c": 10.638}, "sites": [["Ba", "2c", 0.25, 0.25, 0.2414], ["Rh", "2c", 0.25, 0.25, 0.6151], ["Cu", "2a", 0.75, 0.25, 0], ["Sb", "2b", 0.75, 0.25, 0.5], ["Sb", "2c", 0.25, 0.25, 0.8689]], "relaxed_in": "r²SCAN", "starting_structure": "a calculated one from the Open Quantum Materials Database"}, "values": {"sites": {"Ba": {"Vzz_1e21_V_per_m2": 3.95, "asymmetry": 0.0, "isotope": "137Ba", "quadrupole_coupling_size_MHz": 22.5, "highest_NQR_line_MHz": 11.3}, "Rh": {"Vzz_1e21_V_per_m2": -5.52, "asymmetry": 0.0}, "Cu": {"Vzz_1e21_V_per_m2": -0.75, "asymmetry": 0.0, "Vzz_axis": "along c", "isotope": "63Cu", "quadrupole_coupling_size_MHz": 3.97, "highest_NQR_line_MHz": 1.98}, "Sb1": {"Vzz_1e21_V_per_m2": -17.8, "asymmetry": 0.0, "isotope": "121Sb", "quadrupole_coupling_size_MHz": 234, "highest_NQR_line_MHz": 70.3}, "Sb2": {"Vzz_1e21_V_per_m2": 4.12, "asymmetry": 0.0, "isotope": "121Sb", "quadrupole_coupling_size_MHz": 54.1, "highest_NQR_line_MHz": 16.2}}}, "ground_state": {"method": "r²SCAN", "program": "dft", "energy_above_hull_meV_per_atom": 24, "magnetic_order": "none"}, "notes_on_the_results": {"notes": ["By Löwdin's projections, Cu's d orbitals hold 9.78 electrons, and dxy + dx²−y² − (dxz + dyz)/2 − dz² is 0.00, with z along the axis of Vzz. These counts move charge from anions to cations, so they compare only between sites with like neighbours, and to about 0.03 electron. A positive imbalance makes Vzz more positive, but uneven p orbitals, which aren't counted, often outweigh it.", "At Ba, Rh, Sb1 and Sb2, a coarser mesh of k-points may change the gradient by up to a quarter, or by 0.04 × 10²¹ V/m² where it is small."]}, "run_times": {"this_property": ["r²SCAN single point with electric field gradients (10 atoms, 1,620 k-points): 19 s on 16 vCPUs (AMD EPYC).", "r²SCAN single point with electric field gradients (10 atoms, 768 k-points): 42 s on 4 vCPUs (AMD EPYC).", "r²SCAN single point (10 atoms, 384 k-points): 38 s on 4 vCPUs (AMD EPYC).", "Together these used 10 vCPU-minutes."]}}